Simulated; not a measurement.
{"formula": "WO3", "space_group": "P2_1/c", "property": "point defect", "of": {"defect": "S on O's site", "site": ["O", "4e", 0.2482, 0.1849, 0.4941]}, "method": {"name": "HSE06 supercell at one k-point, with the atoms relaxed from where r²SCAN left them after a search in PBEsol, and corrected for its size, with r²SCAN's changes of energy in a larger supercell of 160 atoms", "program": "VASP 6.6.1, with our DFT code for the band gap and the permittivities, and pydefect 0.10.1 for the correction", "known_error": "This sort of defect wasn't checked systematically, but donors' levels deeper than 0.1 eV were 0.3 eV from measured ones on average, and anion vacancies' 0.5 eV; those tests had no larger supercell and no relaxation in the hybrid."}, "notes": ["In such a compound of W, HSE06's gap may be too wide as well as too narrow, and the levels' depths err with it.", "The remaining notes are on the crystal's structure and ground state.", "The gap in r²SCAN is typically 20 to 30% too narrow, by our tests."], "caution": "Some of these results are doubtful; see the notes after them.", "structure": {"cell": {"a": 5.285, "b": 5.193, "c": 7.742, "beta": 91.37}, "sites": [["W", "4e", 0.2458, 0.2351, 0.2139], ["O", "4e", 0.0395, 0.5372, 0.2827], ["O", "4e", 0.2482, 0.1849, 0.4941], ["O", "4e", 0.4687, 0.5315, 0.7173]], "relaxed_in": "r²SCAN", "starting_structure": "a calculated one from the Materials Project"}, "values": {"host_band_gap_eV": 3.08, "stable_charges": [4, 0], "further_charges_may_be_stable": true, "transition_levels": [{"charges": "+4/0", "above_valence_band_eV": 2.23, "below_conduction_band_eV": 0.85}]}, "ground_state": {"method": "r²SCAN", "program": "our DFT code", "energy_above_hull_meV_per_atom": 0, "magnetic_order": "none"}, "notes_on_the_results": {"notes": ["Charges from +4 to −2 were calculated, in a supercell of 64 atoms whose images lie 10.4 Å apart. There, at one mean-value k-point, away from Γ, VASP relaxed 113 defect structures with PBEsol, and then, with r²SCAN, the best at each charge that the defect held. A relaxation stops, often at its first step in the second functional, once it is predicted to gain under 4 meV more in the first or 8 meV in the second, and that gain is counted. One that runs out of steps may have up to 50 meV left. The size correction (after Kumagai and Oba) uses a static permittivity of 10 to 60 by axis. Each of three sites of O had its own search through the charges. The numbers here are for the site O2, on which the defect costs least in r²SCAN, to within 0.1 eV, in mid-gap.", "VASP then relaxed the perfect cell and six of the defect's structures in HSE06, on the same lattice. The perfect cell's atoms moved by up to 0.06 Å, which gained 0.16 eV, and the defect's structures were given the same moves beforehand. The valence-band top is the perfect cell's highest level, moved by r²SCAN's step from its k-point to the true top. The gap of 3.08 eV is HSE06's by our DFT code on r²SCAN's structure, less the 0.01 eV by which relaxing narrowed it at the cell's k-point. These values leave out spin–orbit coupling, which narrows the ground state's gap by 0.02 eV.", "With r²SCAN, VASP also relaxed the states that are stable or nearly so in a larger supercell, of 160 atoms whose images lie 13.9 Å apart, and corrected them likewise. That changed their energies by +0.61 eV at +4, +0.88 eV at +3, +0.63 eV at +2, +0.23 eV at +1 and +0.04 eV at 0. HSE06 wasn't run in that cell, and its energies at those charges are given the same changes.", "As the Fermi level rises through the gap, the defect's charge goes from +4 to 0. (+4/0) lies 2.23 eV above the valence-band top and 0.85 eV below the conduction-band bottom. It takes more than one electron at once (negative U), and there the charge +3 lies 0.43 eV higher, +2 lies 0.01 eV higher and +1 lies 0.33 eV higher. No negative state was found to be stable in the gap.", "Counting from the valence-band top, the study from r²SCAN's energies, in HSE06's gap of 3.09 eV on r²SCAN's structure, has (+4/0) at 2.14 eV.", "At a charge of 0, it has 2 W at 2.15 to 2.53 Å, where O had 2 W at 1.74 to 2.18 Å, and lies 0.7 Å off the site. At a charge of +4, it has 2 O at 1.60 to 1.63 Å, where O had 1 W at 1.74 Å, and lies 1.7 Å off the site.", "At a charge of +2 it can rearrange, but the best such structure that was found misses being stable by 0.01 eV where it comes nearest: it has 1 O at 1.66 Å, where O had 1 W at 1.74 Å, and lies 1.1 Å off the site, and one O atom has moved 0.8 Å towards the defect's site.", "The defect's own relaxation in HSE06 gained 0.05 eV at +4, 0.07 eV at +3, 0.04 eV at +2, 0.02 eV at +1 and 0.01 eV at 0.", "The following capture's numbers are only for information, and aren't settled, since one of its two states isn't counted as stable. At a charge of 0 the defect can capture a hole from the valence-band top, which frees 1.90 eV. The atoms then move, by 3.6 amu^½ Å in mass-weighted distance, and give 1.08 eV to phonons, so the emission peaks at 0.82 eV. Of that relaxation, 0.37 eV is the correction for the cell's size, mostly for the ions' polarisation beyond it. The motion and its forces are only those within the cell. By the forces that set off that motion, the phonons' mean energy is 63 meV, and so the Huang–Rhys factor is 17. That makes the band 0.61 eV wide at half its height in the cold, and 0.67 eV at 300 K. The two states' parabolas cross 0.16 eV up, which is the classical barrier to capture without light. Any error in HSE06's gap passes into these energies. This capture is at the level (+1/0), 1.90 eV above the valence-band top and 1.17 eV below the conduction-band bottom. That isn't among the levels above, since the state at a charge of +1 misses being stable by 0.33 eV where it comes nearest. In that state, with one unpaired electron and 67% of the atoms' spin on one S, it has 2 W at 2.38 to 2.59 Å and 6 O at 2.69 to 2.83 Å, where O had 2 W at 1.74 to 2.18 Å and 4 O at 2.69 to 2.76 Å, and lies 0.8 Å off the site.", "At a charge of +4 at least one starting structure didn't settle, or rearranged the whole cell, and is left out.", "The levels on the other sites are only for information, and are from r²SCAN's energies in the first supercell, counted from HSE06's valence-band top. On O1 it costs 0.27 eV more in mid-gap, and has (+4/+2) at 2.20 eV; (+2/0) at 2.25 eV. On O3 it costs 1.45 eV more in mid-gap, and has (+3/+2) at 1.92 eV; (+2/0) at 2.16 eV, though that isn't settled. On O3 the levels aren't settled, since at a charge of +4 the whole cell rearranged. Started from the same rearrangement, the perfect supercell gains nothing that matters in PBEsol, so the rearrangement is the defect's own, and reaches too far for this cell. So a lower state on another site may have been missed.", "No charge more positive than +4 was calculated, though it may reach one, so a level may be missing. An electron that might trap itself beside it wasn't sought. At a charge of +3 and +2 the larger supercell changed the energy by far more than is usual, so the two cells may have relaxed to different structures, and the energies and levels there are less sure. Only the nearest neighbours are listed, so longer bonds may be left out. An element's sites are numbered in the order in which the structure lists them."]}, "run_times": {"this_property": ["Our DFT code, r²SCAN single point (16 atoms, 48 k-points): 5 s on 4 vCPUs (AMD EPYC).", "Our DFT code, HSE06 single point with band energies (16 atoms, 48 k-points, bands at 4 k-points): 72 s on 16 vCPUs (Intel Xeon).", "Our DFT code, r²SCAN single point with band energies (16 atoms, 96 k-points, bands at 4 k-points): 7 s on 4 vCPUs (AMD EPYC).", "Our DFT code, r²SCAN DFPT Γ-point phonons, permittivity and Born charges with their ground state (16 atoms, 72 k-points, further k-points of its own for the field's response): 84 s on 16 vCPUs (Intel Xeon).", "pydefect, finite-size charge corrections, 139 runs: 1 to 3 s each on 4 vCPUs, summing to 4.8 min.", "Its runs, timed or not, include those on the perfect crystal, and the semilocal search for the defect's structures."]}}